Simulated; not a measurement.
{"formula": "Ga2TeS2", "space_group": "I4_1md", "property": "point defect", "of": {"defect": "N on S's site"}, "method": {"name": "HSE06 supercell at one k-point, with the atoms held where r²SCAN+rVV10 left them after a search in PBEsol, and corrected for its size", "program": "VASP 6.6.1, with our DFT code for the band gap and the permittivities, and pydefect 0.10.1 for the correction", "known_error": "Only two deep acceptors' levels were checked, which were 0.06 and 0.13 eV deeper than measured; it binds localised holes less deeply than our study in r²SCAN, by up to 2 eV in the widest gaps."}, "notes": ["Charges from +1 to −1 were calculated, in a supercell of 50 atoms whose images lie 10.1 Å apart. There, at one mean-value k-point, away from Γ, VASP relaxed ten defect structures with PBEsol, and then, with r²SCAN+rVV10, the best at each charge that the defect held. A relaxation stops, often at its first step in the second functional, once it is predicted to gain under 4 meV more in the first or 8 meV in the second, and that gain is counted. One that runs out of steps may have up to 50 meV left. The size correction (after Kumagai and Oba) uses a static permittivity of 7.4 to 9.1 by axis.", "Only the nearest neighbours are listed, so longer bonds may be left out.", "The remaining notes are on the crystal's structure and ground state.", "The gap in r²SCAN+rVV10 is typically 20 to 30% too narrow, by our tests.", "With spin–orbit coupling a gap in r²SCAN+rVV10 is usually too narrow, so it needn't be nearer the real one than the gap without."], "caution": "Some of these results are doubtful; see the notes after them.", "structure": {"cell": {"a": 7.079, "c": 10.117}, "sites": [["Ga", "8b", 0, 0.2222, 0], ["Te", "4a", 0, 0, 0.5883], ["S", "8b", 0, 0.2579, 0.2248]], "relaxed_in": "r²SCAN+rVV10", "starting_structure": "a calculated one from the Materials Project"}, "values": {"host_band_gap_eV": 3.02, "stable_charges": [1, 0, -1], "further_charges_may_be_stable": true, "transition_levels": [{"charges": "+1/0", "above_valence_band_eV": 0.24, "below_conduction_band_eV": 2.78}, {"charges": "0/-1", "above_valence_band_eV": 0.67, "below_conduction_band_eV": 2.35}]}, "ground_state": {"method": "r²SCAN+rVV10", "program": "our DFT code", "energy_above_hull_meV_per_atom": 0, "magnetic_order": "none"}, "notes_on_the_results": {"notes": ["VASP then ran HSE06 on four of the defect's structures and on the perfect cell, with the atoms held. Those are the states that were stable in r²SCAN or might become so, and the hybrid hasn't tested any other charge. The valence-band top is the perfect cell's highest level, moved by r²SCAN's step from its k-point to the true top, and the gap of 3.0 eV is HSE06's by our DFT code. These values leave out spin–orbit coupling, which narrows the ground state's gap by 0.12 eV.", "As the Fermi level rises through the gap, the defect's charge goes from +1 to 0, then −1. (+1/0) lies 0.24 eV above the valence-band top and 2.78 eV below the conduction-band bottom. (0/−1) lies 0.67 eV above the valence-band top and 2.35 eV below the conduction-band bottom.", "Counting from the valence-band top, the study from r²SCAN+rVV10's energies, in the same gap, has (0/−1) at 0.84 eV. That study's energy at a charge of 0 isn't plain r²SCAN's, whose self-interaction tends to spread a carrier. The trapped hole's energy is taken from its orbital, as calculated in the same structure without that carrier.", "At a charge of −1, it has 3 Ga at 1.87 to 1.92 Å, where S had 3 Ga at 2.29 to 2.34 Å, and lies 0.4 Å off the site. At a charge of 0, with one unpaired electron and 69% of the atoms' spin on one N, it has 3 Ga at 1.92 to 1.95 Å, where S had 3 Ga at 2.29 to 2.34 Å, and lies 0.6 Å off the site. At a charge of +1, it has 1 S at 1.83 Å and 3 Ga at 1.99 to 2.02 Å, where S had 3 Ga at 2.29 to 2.34 Å, and lies 1.1 Å off the site, and one S atom has moved 0.8 Å towards the defect's site.", "With self-interaction taken out, the study in r²SCAN traps a hole 0.84 eV from the valence-band top, at a charge of 0. Methods can differ by half an eV or more on such a carrier, even on one structure.", "No starting structure put a second hole into the first one's distortion, so a state with two may lie lower than any here, which would deepen its level or add one.", "HSE06 often makes so wide a gap too narrow, by a few tenths of an eV or, in the widest, by over 2 eV, so levels may lie further from one edge or both than is given, and one just inside the true gap may be missed."]}, "run_times": {"this_property": ["Our DFT code, r²SCAN single point, 2 runs (10 atoms): 7 s (75 k-points) and 13 s (144 k-points) on 4 vCPUs.", "Our DFT code, r²SCAN single point with band energies, 3 runs (10 atoms, 75 k-points): from 12 s (bands at 4 k-points) to 16 s (bands at 43 k-points) on 4 vCPUs, summing to 42 s.", "Our DFT code, HSE06 single point with band energies (10 atoms, 75 k-points, bands at 2 k-points): 81 s on 16 vCPUs (AMD EPYC).", "Our DFT code, r²SCAN DFPT Γ-point phonons, permittivity and Born charges with their ground state (10 atoms, 75 k-points, further k-points of its own for the field's response): 33 s on 16 vCPUs (AMD EPYC).", "pydefect, finite-size charge corrections, 18 runs: 2 to 4 s each on 4 vCPUs, summing to 55 s.", "Its runs, timed or not, include those on the perfect crystal, and the semilocal search for the defect's structures."]}}